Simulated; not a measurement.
{"film": "amorphous In–Ga–Zn oxide (In:Ga:Zn = 1:4:1)", "defect": "one N in place of an O", "series": "N atoms in place of O in amorphous In–Ga–Zn oxide (In:Ga:Zn = 1:4:1), from site to site", "method": "Plane-wave PAW DFT in our DFT code, at the one k-point (¼, ¼, ¼) and at the film's own fixed lattice. r²SCAN found the structures, with the middle of a smooth cutoff at 330 eV in the searches and then at 540 eV. HSE06, DD-PBE0 and HISS are single points at those structures, at 510 eV. DD-PBE0 has 1/ε∞ = 0.294 of exact exchange, by the film's calculated ε∞, and HISS is a double range-separated hybrid. An even number of electrons was relaxed without spin, and then tested for a lower magnetic state in r²SCAN, but not in the hybrids. \"HSE06, relaxed\" is no single point, but has each structure converged again in HSE06. At each charge DFT relaxed starting structures about the site. Where a first round of those gave a form of the wanted sort, with an even number of electrons, a learned potential proposed more. The lowest form of that sort was taken, which needn't be the lowest in the cell. Where hops were searched, it then settled, step by step, into any lower minimum that it reaches with its charge kept, either over less than 0.2 eV or, if that minimum is no hop away, by a way no higher than its lowest hop. The film wasn't annealed about it. At −1 it's the ion N³⁻ at the chosen O's site, or within 2.5 Å of it. At 0 that N has one hole, and at +1 it's bonded to a neighbouring O, wherever the two then lie. A lone N with two holes, or one that is bonded to several O, wasn't searched. A single hole counts as trapped if two atoms have at least 0.45 of its spin in r²SCAN, by Hirshfeld's moments. r²SCAN tends to spread a hole, and to distort the film too little about it. It may find none where a hybrid would, and the hybrids' single points may bind one too weakly. That, or a missed form, would make the correlation energy U too low. A formation energy has the Fermi level at the same method's conduction edge, counts N from ½N₂ and O from ½O₂ at rest, and has Kumagai and Oba's correction for a charge's images. A level (q/q′) is the Fermi level at which those charges' lowest forms tie. Unless they say otherwise, levels are counted from the same method's conduction edge in the perfect cell, with its atoms at rest, so a positive one is in the band. The valence edge is that cell's highest filled level, and a level under it means that the holes would rather be in the band. Two charges' forms may lie at different places, and what is calculated from both then includes the energy of that move. The edges are from a 2×2×2 mesh through Γ. Electrons that spread over more than a quarter of the atoms are the band's, and give no value. Atoms' charges and spins, lengths and harmonic wavenumbers are r²SCAN's, the last with all but the defect's own atoms held. A free energy adds the ideal gases, those atoms' modes and an O₂'s spin states, less the chosen O's three modes for each O of the film that those atoms include or replace, and no other change in the film's vibrations or edges. To see whether the glass itself had relaxed, each of r²SCAN's forms was undone and relaxed, which can miss a gain. A form one hop away wasn't, and may include one. It's the end of a hop that was recorded, and others may end lower. In, Ga and Zn count as bonded to O, F or N within 2.65, 2.35 and 2.5 Å, and to Cl within 0.35 more. Two anions are bonded within 2.1 Å, or 2.3 with Cl. A metal's count of O leaves out an added O₂. Its bond to O is broken or made if it passes that length by 0.15 Å on both sides. Coordinates are in Å from the middle of the defect's anions, or from the O that has most of a lone hole, as are a form's distances to the chosen site and to other forms. The film's change leaves out any atom that is added or taken out, with its bonds.", "film's_making": "The film is modelled by 8 cubic, periodic and stoichiometric cells of 174 atoms, with no surface and no hydrogen of their own. A learned potential cooled each from a melt, at 10 K/ps from 1,900 to 700 K, at no pressure. r²SCAN relaxed the cells to zero pressure, though a cube keeps a shear stress of about 1 GPa, and aged them: it put a vacancy (neutral, and +2) or a proton at each O, or a hydride beside each metal atom, relaxed, undid that and relaxed again, and kept any form that was over 0.04 eV lower with no O–O or metal–metal bond. A wider search can still find lower ones. A sputtered or ALD film isn't made so, and its structure may differ.", "known_errors": "At 30 sites of ten such defects in three compositions, r²SCAN's search was repeated with up to twice the starts and other random shakes. Of their 55 forms, 51 kept their energy within 0.05 eV. The other four differed by 0.3 to 0.5 eV (20 to 35% of r²SCAN's mean gap), two each way, so a search can miss a lower form. In cells four times as large, relaxed again in r²SCAN at the lower cutoff and with no new search, 55 formation energies moved by 0.13 eV, and 39 levels by 0.12 (root mean squares; both about 9% of that gap). Those of charged added O, of two holes and of two trapped electrons moved by up to 0.5. At the same structures, 16 r²SCAN levels differed in VASP by 0.04 eV, and 47 formation energies by 0.08 (root mean squares; 3 and 6% of that gap). From each method's conduction edge, 27 two-electron levels of added O, and of N, F or Cl in an O's place, lay on average 0.60 eV higher in r²SCAN than in the RPA with G₀W₀'s edge, and 0.42 higher in HSE06 (20 and 14% of G₀W₀'s gap). DD-PBE0's and HISS's differed from the RPA's by 2 and 4% of it (root mean squares).", "lab_check": "No energy or level of this defect in an amorphous film was compared with a measurement, so those and their trends with composition are unchecked. In crystals, the enthalpies of making Zn₃N₂, GaN and InN from their metals' oxides and N₂, with O₂ given off, were compared with measured ones, at 298 K and with r²SCAN's harmonic modes. HSE06's were 8% too low (0.39 eV for each N; a root mean square), which misses our bar of 0.2 eV, DD-PBE0's 8%, r²SCAN's 6% and HISS's 3%. HSE06's changes between metals were off by 22% of the measured changes, within our bar of 50%. In crystalline ZnO, the (0/−1) level's depth under the conduction edge was compared with a measured optical threshold. HSE06's was 45% too shallow (0.95 eV), which misses our bar of 0.3 eV, r²SCAN's 72%, DD-PBE0's 30% and HISS's 27%, though a threshold can overstate a level's depth. There HSE06 puts most of the neutral form's hole on N, as is observed. The level's change between oxides is unchecked. HSE06's gap of amorphous InGaZnO₄ is 21% under measured ones, and DD-PBE0's and HISS's are 8 to 9% over.", "cell": {"atoms": "In12 Ga48 Zn12 O102", "side_Å": 12.8, "film's_density_g/cm³": 5.53}, "site": "cell 8, site 91 (InGaZn), an O that was chosen at random, apart from its cell's others", "that_O_in_the_perfect_film": {"its_metals_(and_how_many_O_each_has)": "Ga at 1.82 Å (4 O), Zn at 1.96 Å (5 O), In at 2.08 Å (6 O)", "Bader_charge_e": -1.28, "electron's_potential_energy_over_the_mean_at_O_eV": 0.36, "atoms_within_3.5_Å_of_it_xyz": "O 0.00 0.00 0.00; Ga -1.21 0.97 -0.96; Zn 0.06 -1.47 -1.29; In 1.65 0.89 0.90; O -0.53 0.26 -2.63; O 0.67 0.46 2.86; O 1.68 -2.52 -0.46; O -2.93 0.31 -0.99; O -1.51 2.71 -0.33; O 2.58 1.21 -1.27; O -1.70 -2.47 -0.91; Ga -1.13 0.17 2.94; O -2.46 0.89 1.83; O 1.38 2.88 0.16; O -1.80 -1.46 2.35; O 3.09 -0.53 1.35"}, "cell's_gap_eV": {"r²SCAN": 1.56, "HSE06": 2.76, "DD-PBE0": 3.91, "HISS": 3.7, "HSE06, relaxed": 2.81}, "calculated_static_permittivity_in_the_correction": 11.9, "charges": [{"charge": "+1", "starting_structures": "33", "it_is": "N bonded to an O", "bonds": ["O–N at 1.461 Å"], "its_anions": [{"atom": "O", "its_metals_(and_how_many_O_each_has)": "Ga at 2.09 Å (6 O), In at 2.51 Å (5 O)", "Bader_charge_e": -0.84}, {"atom": "N", "its_metals_(and_how_many_O_each_has)": "Ga at 1.90 Å (3 O), Zn at 1.92 Å (4 O), In at 2.15 Å (5 O)", "Bader_charge_e": -0.88}], "from_the_chosen_site_Å": 0.74, "film's_change": {"furthest_move": "O by 2.37 Å", "move_over_0.5_Å": "7 O, 4 Ga, 1 Zn and 1 In", "bonds_broken": "6 Ga–O and 1 Zn–O", "bonds_made": "4 Ga–O and 1 Zn–O"}, "atoms_within_3.5_Å_xyz": "O -0.34 -0.52 0.38; N 0.34 0.52 -0.38; Zn 0.86 -0.35 -2.01; Ga -0.92 1.65 -1.25; Ga -2.37 -0.15 0.70; In 1.88 1.55 0.72; O -1.78 1.61 1.37; O 2.04 -1.85 -0.79; In 0.72 -2.80 0.48; O -2.64 0.83 -1.11; O 0.90 1.03 2.67; Ga -0.91 0.79 2.79; O -2.54 -1.75 -0.47; O -1.87 -0.79 2.37; O -0.32 1.15 -3.00; O 0.32 -2.03 -2.82", "its_own_atoms'_wavenumbers_cm⁻¹": [888, 672, 606, 397, 342, 246], "highest_filled_Kohn–Sham_level,_where_it's_over_the_valence_edge_and_lies_at_the_defect,_from_the_conduction_edge_eV": {"r²SCAN": -0.95, "HSE06": -1.99, "DD-PBE0": -3.1, "HISS": -2.89, "HSE06, relaxed": -1.92}, "formation_energy_eV": {"r²SCAN": 5.96, "HSE06": 6.01, "DD-PBE0": 6.47, "HISS": 6.35, "HSE06, relaxed": 6.05}, "of_which_the_images'_correction_in_r²SCAN_eV": 0.07, "to_add_for_a_free_energy_eV": {"against": "1 bar of N₂ and 0.2 bar of O₂"}}, {"charge": "0", "starting_structures": "7, of which 2 shared their charge with a band, or had no bond to hold it", "its_anions": [{"atom": "N", "its_metals_(and_how_many_O_each_has)": "Ga at 1.88 Å (3 O), Zn at 1.93 Å (4 O), In at 2.12 Å (5 O)", "Bader_charge_e": -1.11, "spin": 0.8}], "atoms_with_at_least_0.1_of_the_hole's_spin": [{"atom": "N", "its_metals_(and_how_many_O_each_has)": "Ga at 1.88 Å (3 O), Zn at 1.93 Å (4 O), In at 2.12 Å (5 O)", "Bader_charge_e": -1.11, "spin": 0.8, "is_the_defect's_own_atom": true}], "from_the_chosen_site_Å": 0.12, "film's_change": {"furthest_move": "Zn by 0.11 Å"}, "atoms_within_3.5_Å_xyz": "N 0.00 0.00 0.00; Ga -1.33 0.98 -0.89; Zn -0.05 -1.53 -1.17; In 1.61 0.92 1.04; O -0.64 0.31 -2.58; O 2.50 1.22 -1.17; O 0.57 0.46 2.96; O 1.62 -2.58 -0.38; O 1.30 2.90 0.23; O -1.81 -2.49 -0.83; O -1.62 2.73 -0.29; O -3.05 0.31 -0.92; O -2.51 0.90 1.88; Ga -1.23 0.19 3.04; O -1.87 -1.45 2.41; O 3.02 -0.55 1.46", "formation_energy_eV": {"r²SCAN": 4.49, "HSE06": 4.54, "DD-PBE0": 4.53, "HISS": 4.55, "HSE06, relaxed": 4.54}}, {"charge": "−1", "starting_structures": "25", "it_is": "a nitride ion", "its_anions": [{"atom": "N", "its_metals_(and_how_many_O_each_has)": "Ga at 1.83 Å (3 O), Zn at 1.92 Å (4 O), In at 2.06 Å (5 O)", "Bader_charge_e": -1.52}], "from_the_chosen_site_Å": 0.3, "film's_change": {"furthest_move": "Zn by 0.21 Å"}, "atoms_within_3.5_Å_xyz": "N 0.00 0.00 0.00; Ga -1.07 1.01 -1.10; Zn 0.16 -1.39 -1.31; In 1.74 0.92 0.60; Ga -0.92 0.23 2.52; O 0.87 0.60 2.69; O -0.44 0.43 -2.87; O -2.38 0.99 1.61; O -1.71 -1.40 2.12; O -2.84 0.42 -1.26; O -1.65 -2.41 -1.19; O 1.89 -2.47 -0.65; O -1.40 2.82 -0.60; O 1.56 2.98 -0.08; O 2.73 1.32 -1.53; O 3.29 -0.39 1.11", "its_own_atoms'_wavenumbers_cm⁻¹": [742, 578, 382], "highest_filled_Kohn–Sham_level,_where_it's_over_the_valence_edge_and_lies_at_the_defect,_from_the_conduction_edge_eV": {"r²SCAN": -0.74, "HSE06": -1.61, "DD-PBE0": -2.68, "HISS": -2.37, "HSE06, relaxed": -1.57}, "formation_energy_eV": {"r²SCAN": 4.23, "HSE06": 4.01, "DD-PBE0": 3.58, "HISS": 3.82, "HSE06, relaxed": 3.99}, "of_which_the_images'_correction_in_r²SCAN_eV": 0.12, "to_add_for_a_free_energy_eV": {"against": "1 bar of N₂ and 0.2 bar of O₂", "100 °C": -0.05}}], "between_the_charges'_forms_in_r²SCAN_Å": {"+1 and 0": 0.8, "+1 and −1": 0.6, "0 and −1": 0.4}, "levels_from_the_conduction_edge_eV": {"(+1/−1)": {"r²SCAN": -0.87, "HSE06": -1.0, "DD-PBE0": -1.45, "HISS": -1.26, "HSE06, relaxed": -1.03}, "(+1/0)": {"r²SCAN": -1.48, "HSE06": -1.47, "DD-PBE0": -1.94, "HISS": -1.8, "HSE06, relaxed": -1.51}, "(0/−1)": {"r²SCAN": -0.26, "HSE06": -0.53, "DD-PBE0": -0.95, "HISS": -0.73, "HSE06, relaxed": -0.55}}, "those_levels_over_the_valence_edge_eV": {"(+1/−1)": {"r²SCAN": 0.7, "HSE06": 1.76, "DD-PBE0": 2.46, "HISS": 2.44, "HSE06, relaxed": 1.78}, "(+1/0)": {"r²SCAN": 0.09, "HSE06": 1.29, "DD-PBE0": 1.96, "HISS": 1.91, "HSE06, relaxed": 1.3}, "(0/−1)": {"r²SCAN": 1.31, "HSE06": 2.23, "DD-PBE0": 2.96, "HISS": 2.97, "HSE06, relaxed": 2.26}}, "correlation_energy_U,_the_second_electron's_level_less_the_first's_eV": {"r²SCAN": 1.22, "HSE06": 0.95, "DD-PBE0": 0.99, "HISS": 1.07, "HSE06, relaxed": 0.95}, "stablest_of_these_charges_at_the_conduction_edge,_before_any_hop": {"r²SCAN": "−1", "HSE06": "−1", "DD-PBE0": "−1", "HISS": "−1", "HSE06, relaxed": "−1"}, "those_methods_agree_on_it": true, "formation_energy_of_this_site's_bare_vacancy,_before_any_settling_elsewhere,_by_charge_eV": {"+2": {"r²SCAN": 4.73, "HSE06": 5.03, "DD-PBE0": 6.05, "HISS": 6.21, "HSE06, relaxed": 5.09}, "0": {"r²SCAN": 3.5, "HSE06": 3.32, "DD-PBE0": 3.42, "HISS": 3.78, "HSE06, relaxed": 3.33}}, "energy_of_filling_it_from_½N₂,_with_electrons_at_the_conduction_edge_eV": {"from charge 0 to −1": {"r²SCAN": 0.73, "HSE06": 0.69, "DD-PBE0": 0.16, "HISS": 0.05, "HSE06, relaxed": 0.66}, "from charge +2 to −1": {"r²SCAN": -0.51, "HSE06": -1.01, "DD-PBE0": -2.48, "HISS": -2.39, "HSE06, relaxed": -1.1}}, "repeats": [{"method": "Exact exchange with RPA correlation in our DFT code, on r²SCAN's orbitals, with a screening cutoff of 200 eV and at the same k-point and structures. The program warns of so coarse a mesh, but in one InGaZnO₄ cell a 2×2×2 one moved a level and two barriers of vacancies or H by under 0.01 eV (about 1% of a barrier). The gap and the edge are G₀W₀'s, on r²SCAN, with a 2×2×2 mesh and a screening cutoff of 100 eV, and the images' correction is r²SCAN's.", "cell's_gap_eV": 3.43, "level_(+1/−1)_from_the_conduction_edge_eV": -1.58}], "note_on_the_runs": "A run of rough relaxations has up to four, with the time of all and the steps of the longest.", "run_times": ["rough r²SCAN relaxations of a search, in our DFT code, 32 runs (174 atoms): 84 to 2,685 s each on 4 vCPUs (AMD EPYC, Intel Xeon).", "relaxations with a learned potential, and not DFT, 2 runs (174 atoms): 6 to 7 s each on one shared H100.", "r²SCAN relaxation and single point, in our DFT code, 4 runs (174 atoms): 142 to 491 s each on 8 vCPUs (AMD EPYC, Intel Xeon).", "single points in HSE06, DD-PBE0, HISS, with the search for lower states, in our DFT code, 4 runs (174 atoms): 40 to 84 s each on one H100.", "HSE06 relaxation and single point, in our DFT code, 4 runs (174 atoms): 23 to 42 s each on one H100.", "r²SCAN force constants by finite differences, in our DFT code, 3 runs (174 atoms): 396 to 713 s each on 8 vCPUs (AMD EPYC, Intel Xeon).", "the molecule N₂ in each method, with its modes, in our DFT code (2 atoms): 301 s on 8 vCPUs (Intel Xeon).", "the molecule O₂ in each method, in our DFT code (2 atoms): 68 s on one H200.", "single point with r²SCAN, then GW, in our DFT code (174 atoms): 39 s on one H100.", "single point with r²SCAN, then the RPA, in our DFT code, 2 runs (174 atoms): 89 s each on one H100.", "rough r²SCAN relaxations of a search, in our DFT code (174 atoms): 40 s on 8 vCPUs (AMD EPYC).", "single points in r²SCAN, HSE06, DD-PBE0, HISS, with the search for lower states, in our DFT code (174 atoms): 137 s on one H100.", "single points in HSE06, with the search for lower states, in our DFT code (174 atoms): 43 s on one H100."]}